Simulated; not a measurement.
{"formula": "Co4Al3Si", "space_group": "P4/mmm", "property": "orbital make-up of the electronic states", "method": {"name": "r²SCAN, with Löwdin's projections of the states", "program": "our DFT code", "known_error": "In our tests on 61 crystals, our DFT code and VASP agreed within 0.05 eV on a centre and 1 point on a share nine times in ten, but another choice of orbitals often changes a share by 10 to 60% of itself, and typically moves a centre by 0.1 eV, or by 0.3 for an early metal's d and 0.7 for a metal's p."}, "notes": ["Our DFT code projects the states on free atoms' orbitals, made orthogonal by Löwdin's method, and our own script averages over energy, so counts and shares are approximate.", "A shell's centre is the mean energy of the middle 80% of its filled states, over all its element's atoms, and its marks are the means around their 10% and 90% points. Its count includes its share of the bonds, so a formally empty shell has one too.", "Energies are from the Fermi level, and states are counted down to −12 eV, or −17 for Al 3p and Si 3p. A shell may have gaps between its marks, so its centre is a mean and needn't be a level. Weight in a distant band can pull a mark far out, and the centre too.", "Densities of states are of both spins, and are converged to about 5%, except beside narrow peaks and in dips. Those at the Fermi level are averaged over about 0.1 eV, so beside a steep edge they take in its tail.", "The rest of the states lies in shells that aren't named, such as most elements' outer s, or in no orbital, as between the atoms. Most metals' empty p shells aren't projected on, so their neighbours' counts and shares take in part of that weight.", "The remaining notes are on the crystal's structure and ground state.", "r²SCAN puts the magnetic metals Cr, Fe and Co too low in energy beside many of their compounds, so one that has been made can seem unstable, most of all where that element is among its competing phases.", "r²SCAN can give a metal moments that are too large, or that the real one lacks, and can choose the wrong order."], "structure": {"cell": {"a": 2.798, "c": 11.334}, "sites": [["Co", "2g", 0, 0, 0.1271], ["Co", "2g", 0, 0, 0.3852], ["Al", "1c", 0.5, 0.5, 0], ["Al", "2h", 0.5, 0.5, 0.2524], ["Si", "1d", 0.5, 0.5, 0.5]], "relaxed_in": "r²SCAN", "starting_structure": "a calculated one from the Alexandria database"}, "values": {"filled_shells": {"Co 3d": {"electrons_per_atom": 8.1, "centre_eV": -2.15, "lower_mark_eV": -4.4, "upper_mark_eV": -1.0}, "Al 3p": {"electrons_per_atom": 2.3, "centre_eV": -4.58, "lower_mark_eV": -8.7, "upper_mark_eV": -1.6}, "Si 3p": {"electrons_per_atom": 2.9, "centre_eV": -5.44, "lower_mark_eV": -9.5, "upper_mark_eV": -1.9}}, "states_at_the_fermi_level_per_eV_per_atom": 0.29, "mean_states_per_eV_per_atom_in_ranges_from_the_fermi_level": {"−1.5 to 0 eV": 0.88, "−0.3 to 0 eV": 0.31, "0 to 0.3 eV": 0.32, "0 to 1.5 eV": 0.41}, "shares_at_the_fermi_level_percent": {"Co 3d": 68, "Al 3p": 16, "Si 3p": 5, "the rest": 11}, "states_at_the_fermi_level_per_eV_per_atom_of_its_element": {"Co 3d": 0.4, "Al 3p": 0.12, "Si 3p": 0.13}}, "ground_state": {"method": "r²SCAN", "program": "our DFT code", "energy_above_hull_meV_per_atom": 13, "magnetic_order": "ferromagnetic"}, "notes_on_the_results": {"notes": ["Within 1.5 eV of the Fermi level the density of states, per eV and atom and averaged over about 0.1 eV, is highest (2.24) at the lower end of that range. Within 1.5 eV of the Fermi level it is lowest (0.26) at +0.45 eV."]}, "run_times": {"this_property": ["Our DFT code, r²SCAN single point with density of states (8 atoms, 507 k-points, 3,174-point k-mesh for the density of states, spin-polarised): 24 s on 16 vCPUs (AMD EPYC)."]}}